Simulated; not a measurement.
{"formula": "Ta3Rh5", "space_group": "Cmmm", "property": "orbital make-up of the electronic states", "method": {"name": "r²SCAN, with Löwdin's projections of the states", "program": "our DFT code", "known_error": "In our tests on 61 crystals, our DFT code and VASP agreed within 0.05 eV on a centre and 1 point on a share nine times in ten, but another choice of orbitals often changes a share by 10 to 60% of itself, and typically moves a centre by 0.1 eV, or by 0.3 for an early metal's d and 0.7 for a metal's p."}, "notes": ["Our DFT code projects the states on free atoms' orbitals, made orthogonal by Löwdin's method, and our own script averages over energy, so counts and shares are approximate.", "A shell's centre is the mean energy of the middle 80% of its filled states, over all its element's atoms, and its marks are the means around their 10% and 90% points. Its count includes its share of the bonds, so a formally empty shell has one too.", "Energies are from the Fermi level, and states are counted down to −12 eV, or −17 for Ta 5d. A shell may have gaps between its marks, so its centre is a mean and needn't be a level. Weight in a distant band can pull a mark far out, and the centre too.", "Densities of states are of both spins, and are converged to about 5%, except beside narrow peaks and in dips. Those at the Fermi level are averaged over about 0.1 eV, so beside a steep edge they take in its tail.", "The rest of the states lies in shells that aren't named, such as most elements' outer s, or in no orbital, as between the atoms. Most metals' empty p shells aren't projected on, so their neighbours' counts and shares take in part of that weight.", "These states are calculated without spin–orbit coupling, which would split Ta 5d."], "caution": "The crystal's structure or ground state is in some doubt; see the notes after the results.", "structure": {"cell": {"a": 7.558, "b": 8.124, "c": 3.96}, "sites": [["Ta", "2a", 0, 0, 0], ["Ta", "4j", 0, 0.2833, 0.5], ["Rh", "2b", 0.5, 0, 0], ["Rh", "4e", 0.25, 0.25, 0], ["Rh", "4h", 0.2305, 0, 0.5]], "relaxed_in": "r²SCAN", "starting_structure": "a calculated one from the Alexandria database"}, "values": {"filled_shells": {"Ta 5d": {"electrons_per_atom": 3.8, "centre_eV": -3.36, "lower_mark_eV": -5.6, "upper_mark_eV": -0.7}, "Rh 4d": {"electrons_per_atom": 8.2, "centre_eV": -3.37, "lower_mark_eV": -5.4, "upper_mark_eV": -1.3}}, "states_at_the_fermi_level_per_eV_per_atom": 0.68, "mean_states_per_eV_per_atom_in_ranges_from_the_fermi_level": {"−1.5 to 0 eV": 0.66, "−0.3 to 0 eV": 0.61, "0 to 0.3 eV": 0.86, "0 to 1.5 eV": 0.83}, "shares_at_the_fermi_level_percent": {"Rh 4d": 46, "Ta 5d": 45, "the rest": 9}, "states_at_the_fermi_level_per_eV_per_atom_of_its_element": {"Ta 5d": 0.81, "Rh 4d": 0.5}}, "ground_state": {"method": "r²SCAN", "program": "our DFT code", "energy_above_hull_meV_per_atom": 39, "magnetic_order": "none"}, "notes_on_the_results": {"notes": ["Within 1.5 eV of the Fermi level the density of states, per eV and atom and averaged over about 0.1 eV, is highest (1.09) at the lower end of that range. Within 1.5 eV of the Fermi level it is lowest (0.51) at −0.45 eV.", "The remaining notes are on the crystal's structure and ground state.", "Learned potentials relaxed some other structures of this formula and put them higher, and DFT didn't calculate them, so one may still be lower."]}, "run_times": {"this_property": ["Our DFT code, r²SCAN single point with density of states (8 atoms, 441 k-points, 2,448-point k-mesh for the density of states): 25 s on 16 vCPUs (AMD EPYC)."]}}